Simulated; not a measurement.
{"series": "Core levels after adsorption of EtSH on bare oxides", "what_changes": "the oxide", "about": "These values are gathered from the members' own records, and the series may have further members that aren't given here. A pair of members is compared in the methods that have both. The methods disagree on it if two put it in opposite orders, each by more than any stated margin, and it's otherwise too close to tell if one is within that margin. Signs are counted likewise. A percentage is null where the mean size is within the margin. Agreement between methods doesn't show that they're right.", "quantities": [{"quantity": "S 2p3/2 binding energy from the clean face's vacuum level, in eV", "methods_and_checks": ["Plane-wave PAW DFT in VASP 6.6.1, as the difference of total energies with and without a core hole, corrected on a surface for the hole's periodic images. Each functional takes the same structure, which r²SCAN+rVV10 in our DFT code relaxed, mostly from a learned potential's proposal. Each element's binding energies are tied to one measured line, so the functionals' agreement on their size shows little, and it's their changes between members that test them. The runs have a frozen core, and on our test molecules r²SCAN's 2p shifts of Al, Si, P and S were on average 6 to 7% larger than all-electron PySCF's, by up to 0.6 eV, and some metals' were off by as large a share or more. A small shift whose initial- and final-state parts nearly cancel can be off by a larger one. A member with unlike atoms of an element gives the sort that its note names. Unless the quantity names an element, that atom can be of another element from one member to the next, as the one that binds comes first. Outside metals each face has its own zero, its vacuum level, so a change of binding energy between faces includes that of their potentials, and spectra wouldn't show it as it stands. Members can differ in their site and coverage, and their own records have the known errors."], "members": [{"member": "bare α-Al₂O₃(0001)", "note": "2p3/2 of S in EtSH, bonded to H and C, and to Al of the surface; its sort is unchecked against measurements", "r²SCAN": 169.89, "HSE06": 169.93, "PBEsol": 169.87}, {"member": "bare anatase TiO₂(101)", "note": "2p3/2 of S in EtSH, bonded to H and C, and to Ti of the surface; its sort is unchecked against measurements", "r²SCAN": 168.97, "HSE06": 169.06, "PBEsol": 168.93}, {"member": "bare Cu₂O(111)", "note": "2p3/2 of S in EtSH, bonded to H and C, and to Cu of the surface; its own record has a doubt; its sort is unchecked against measurements. Its energy was slow to settle, probably as electrons drifted into a level that the hole pulls down, so every functional's value may include some or all of that transfer.", "HSE06": 169.53, "PBEsol": 169.35}, {"member": "bare wurtzite ZnO(10-10)", "note": "2p3/2 of S in EtSH, bonded to H and C, and to Zn of the surface; its sort is unchecked against measurements", "r²SCAN": 169.57, "HSE06": 169.64, "PBEsol": 169.51}, {"member": "bare β-Ga₂O₃(010)", "note": "2p3/2 of S in EtSH, bonded to H and C, and to Ga of the surface; its sort is unchecked against measurements", "r²SCAN": 169.67, "HSE06": 169.74, "PBEsol": 169.63}, {"member": "bare monoclinic ZrO₂(-111)", "note": "2p3/2 of S in EtSH, bonded to H and C, and to Zr of the surface; its sort is unchecked against measurements", "r²SCAN": 168.3, "HSE06": 168.37, "PBEsol": 168.31}, {"member": "bare bixbyite In₂O₃(111)", "note": "2p3/2 of S in EtSH, bonded to H and C, and to In of the surface; its sort is unchecked against measurements", "r²SCAN": 168.94, "HSE06": 169.01, "PBEsol": 168.89}, {"member": "bare hexagonal La₂O₃(0001)", "note": "2p3/2 of S in EtSH, bonded to H and C, and to La of the surface; its own record has a doubt; its sort is unchecked against measurements. Its energy was slow to settle, as La₂O₃'s is without a hole too.", "r²SCAN": 168.52, "HSE06": 168.59, "PBEsol": 168.5}, {"member": "bare monoclinic HfO₂(-111)", "note": "2p3/2 of S in EtSH, bonded to H and C, and to Hf of the surface; its sort is unchecked against measurements", "r²SCAN": 168.39, "HSE06": 168.45, "PBEsol": 168.39}]}, {"quantity": "shift from free EtSH's S bonded to H and C, in eV", "methods_and_checks": ["Plane-wave PAW DFT in VASP 6.6.1, as the difference of total energies with and without a core hole, corrected on a surface for the hole's periodic images. Each functional takes the same structure, which r²SCAN+rVV10 in our DFT code relaxed, mostly from a learned potential's proposal. Each element's binding energies are tied to one measured line, so the functionals' agreement on their size shows little, and it's their changes between members that test them. The runs have a frozen core, and on our test molecules r²SCAN's 2p shifts of Al, Si, P and S were on average 6 to 7% larger than all-electron PySCF's, by up to 0.6 eV, and some metals' were off by as large a share or more. A small shift whose initial- and final-state parts nearly cancel can be off by a larger one. A member with unlike atoms of an element gives the sort that its note names. Unless the quantity names an element, that atom can be of another element from one member to the next, as the one that binds comes first. Outside metals each face has its own zero, its vacuum level, so a change of binding energy between faces includes that of their potentials, and spectra wouldn't show it as it stands. Members can differ in their site and coverage, and their own records have the known errors."], "members": [{"member": "bare α-Al₂O₃(0001)", "note": "2p3/2 of S in EtSH, bonded to H and C, and to Al of the surface; counted from free EtSH's S bonded to H and C; its sort is unchecked against measurements", "r²SCAN": 0.72, "HSE06": 0.73, "PBEsol": 0.66}, {"member": "bare anatase TiO₂(101)", "note": "2p3/2 of S in EtSH, bonded to H and C, and to Ti of the surface; counted from free EtSH's S bonded to H and C; its sort is unchecked against measurements", "r²SCAN": -0.2, "HSE06": -0.13, "PBEsol": -0.29}, {"member": "bare Cu₂O(111)", "note": "2p3/2 of S in EtSH, bonded to H and C, and to Cu of the surface; counted from free EtSH's S bonded to H and C; its own record has a doubt; its sort is unchecked against measurements. Its energy was slow to settle, probably as electrons drifted into a level that the hole pulls down, so every functional's value may include some or all of that transfer.", "HSE06": 0.34, "PBEsol": 0.14}, {"member": "bare wurtzite ZnO(10-10)", "note": "2p3/2 of S in EtSH, bonded to H and C, and to Zn of the surface; counted from free EtSH's S bonded to H and C; its sort is unchecked against measurements", "r²SCAN": 0.39, "HSE06": 0.45, "PBEsol": 0.29}, {"member": "bare β-Ga₂O₃(010)", "note": "2p3/2 of S in EtSH, bonded to H and C, and to Ga of the surface; counted from free EtSH's S bonded to H and C; its sort is unchecked against measurements", "r²SCAN": 0.49, "HSE06": 0.55, "PBEsol": 0.41}, {"member": "bare monoclinic ZrO₂(-111)", "note": "2p3/2 of S in EtSH, bonded to H and C, and to Zr of the surface; counted from free EtSH's S bonded to H and C; its sort is unchecked against measurements", "r²SCAN": -0.87, "HSE06": -0.82, "PBEsol": -0.9}, {"member": "bare bixbyite In₂O₃(111)", "note": "2p3/2 of S in EtSH, bonded to H and C, and to In of the surface; counted from free EtSH's S bonded to H and C; its sort is unchecked against measurements", "r²SCAN": -0.23, "HSE06": -0.18, "PBEsol": -0.33}, {"member": "bare hexagonal La₂O₃(0001)", "note": "2p3/2 of S in EtSH, bonded to H and C, and to La of the surface; counted from free EtSH's S bonded to H and C; its own record has a doubt; its sort is unchecked against measurements. Its energy was slow to settle, as La₂O₃'s is without a hole too.", "r²SCAN": -0.65, "HSE06": -0.6, "PBEsol": -0.72}, {"member": "bare monoclinic HfO₂(-111)", "note": "2p3/2 of S in EtSH, bonded to H and C, and to Hf of the surface; counted from free EtSH's S bonded to H and C; its sort is unchecked against measurements", "r²SCAN": -0.78, "HSE06": -0.74, "PBEsol": -0.82}]}, {"quantity": "C 1s binding energy from the clean face's vacuum level, in eV", "methods_and_checks": ["Plane-wave PAW DFT in VASP 6.6.1, as the difference of total energies with and without a core hole, corrected on a surface for the hole's periodic images. Each functional takes the same structure, which r²SCAN+rVV10 in our DFT code relaxed, mostly from a learned potential's proposal. Each element's binding energies are tied to one measured line, so the functionals' agreement on their size shows little, and it's their changes between members that test them. The runs have a frozen core, and on our test molecules r²SCAN's 2p shifts of Al, Si, P and S were on average 6 to 7% larger than all-electron PySCF's, by up to 0.6 eV, and some metals' were off by as large a share or more. A small shift whose initial- and final-state parts nearly cancel can be off by a larger one. A member with unlike atoms of an element gives the sort that its note names. Unless the quantity names an element, that atom can be of another element from one member to the next, as the one that binds comes first. Outside metals each face has its own zero, its vacuum level, so a change of binding energy between faces includes that of their potentials, and spectra wouldn't show it as it stands. Members can differ in their site and coverage, and their own records have the known errors."], "members": [{"member": "bare α-Al₂O₃(0001)", "note": "1s of C in EtSH, bonded to 2 H, C and S; its sort is unchecked against measurements", "r²SCAN": 291.3, "HSE06": 291.34, "PBEsol": 291.29}, {"member": "bare anatase TiO₂(101)", "note": "1s of C in EtSH, bonded to 2 H, C and S; its sort is unchecked against measurements", "r²SCAN": 291.04, "HSE06": 291.11, "PBEsol": 291.0}, {"member": "bare Cu₂O(111)", "note": "1s of C in EtSH, bonded to 2 H, C and S; its own record has a doubt; its sort is unchecked against measurements. Its energy was slow to settle, probably as electrons drifted into a level that the hole pulls down, so every functional's value may include some or all of that transfer.", "HSE06": 291.07, "PBEsol": 290.86}, {"member": "bare wurtzite ZnO(10-10)", "note": "1s of C in EtSH, bonded to 2 H, C and S; its sort is unchecked against measurements", "r²SCAN": 291.25, "HSE06": 291.34, "PBEsol": 291.18}, {"member": "bare β-Ga₂O₃(010)", "note": "1s of C in EtSH, bonded to 2 H, C and S; its sort is unchecked against measurements", "r²SCAN": 291.72, "HSE06": 291.79, "PBEsol": 291.66}, {"member": "bare monoclinic ZrO₂(-111)", "note": "1s of C in EtSH, bonded to 2 H, C and S; its sort is unchecked against measurements", "HSE06": 290.93, "PBEsol": 290.83}, {"member": "bare bixbyite In₂O₃(111)", "note": "1s of C in EtSH, bonded to 2 H, C and S; its sort is unchecked against measurements", "r²SCAN": 291.27, "HSE06": 291.33, "PBEsol": 291.19}, {"member": "bare hexagonal La₂O₃(0001)", "note": "1s of C in EtSH, bonded to 2 H, C and S; its own record has a doubt; its sort is unchecked against measurements. Its energy was slow to settle, as La₂O₃'s is without a hole too.", "r²SCAN": 290.64, "HSE06": 290.71, "PBEsol": 290.59}, {"member": "bare monoclinic HfO₂(-111)", "note": "1s of C in EtSH, bonded to 2 H, C and S; its sort is unchecked against measurements", "r²SCAN": 290.94, "HSE06": 290.99, "PBEsol": 290.9}]}, {"quantity": "shift from free EtSH's C bonded to 2 H, C and S, in eV", "methods_and_checks": ["Plane-wave PAW DFT in VASP 6.6.1, as the difference of total energies with and without a core hole, corrected on a surface for the hole's periodic images. Each functional takes the same structure, which r²SCAN+rVV10 in our DFT code relaxed, mostly from a learned potential's proposal. Each element's binding energies are tied to one measured line, so the functionals' agreement on their size shows little, and it's their changes between members that test them. The runs have a frozen core, and on our test molecules r²SCAN's 2p shifts of Al, Si, P and S were on average 6 to 7% larger than all-electron PySCF's, by up to 0.6 eV, and some metals' were off by as large a share or more. A small shift whose initial- and final-state parts nearly cancel can be off by a larger one. A member with unlike atoms of an element gives the sort that its note names. Unless the quantity names an element, that atom can be of another element from one member to the next, as the one that binds comes first. Outside metals each face has its own zero, its vacuum level, so a change of binding energy between faces includes that of their potentials, and spectra wouldn't show it as it stands. Members can differ in their site and coverage, and their own records have the known errors."], "members": [{"member": "bare α-Al₂O₃(0001)", "note": "1s of C in EtSH, bonded to 2 H, C and S; counted from free EtSH's C bonded to 2 H, C and S; its sort is unchecked against measurements", "r²SCAN": -0.24, "HSE06": -0.21, "PBEsol": -0.29}, {"member": "bare anatase TiO₂(101)", "note": "1s of C in EtSH, bonded to 2 H, C and S; counted from free EtSH's C bonded to 2 H, C and S; its sort is unchecked against measurements", "r²SCAN": -0.5, "HSE06": -0.44, "PBEsol": -0.59}, {"member": "bare Cu₂O(111)", "note": "1s of C in EtSH, bonded to 2 H, C and S; counted from free EtSH's C bonded to 2 H, C and S; its own record has a doubt; its sort is unchecked against measurements. Its energy was slow to settle, probably as electrons drifted into a level that the hole pulls down, so every functional's value may include some or all of that transfer.", "HSE06": -0.48, "PBEsol": -0.73}, {"member": "bare wurtzite ZnO(10-10)", "note": "1s of C in EtSH, bonded to 2 H, C and S; counted from free EtSH's C bonded to 2 H, C and S; its sort is unchecked against measurements", "r²SCAN": -0.29, "PBEsol": -0.4}, {"member": "bare β-Ga₂O₃(010)", "note": "1s of C in EtSH, bonded to 2 H, C and S; counted from free EtSH's C bonded to 2 H, C and S; its sort is unchecked against measurements", "r²SCAN": 0.18, "HSE06": 0.24, "PBEsol": 0.08}, {"member": "bare monoclinic ZrO₂(-111)", "note": "1s of C in EtSH, bonded to 2 H, C and S; counted from free EtSH's C bonded to 2 H, C and S; its sort is unchecked against measurements", "HSE06": -0.62, "PBEsol": -0.75}, {"member": "bare bixbyite In₂O₃(111)", "note": "1s of C in EtSH, bonded to 2 H, C and S; counted from free EtSH's C bonded to 2 H, C and S; its sort is unchecked against measurements", "r²SCAN": -0.27, "PBEsol": -0.39}, {"member": "bare hexagonal La₂O₃(0001)", "note": "1s of C in EtSH, bonded to 2 H, C and S; counted from free EtSH's C bonded to 2 H, C and S; its own record has a doubt; its sort is unchecked against measurements. Its energy was slow to settle, as La₂O₃'s is without a hole too.", "r²SCAN": -0.9, "HSE06": -0.84, "PBEsol": -0.99}, {"member": "bare monoclinic HfO₂(-111)", "note": "1s of C in EtSH, bonded to 2 H, C and S; counted from free EtSH's C bonded to 2 H, C and S; its sort is unchecked against measurements", "r²SCAN": -0.6, "HSE06": -0.56, "PBEsol": -0.69}]}, {"quantity": "shift from free EtSH's C bonded to 3 H and C, in eV", "methods_and_checks": ["Plane-wave PAW DFT in VASP 6.6.1, as the difference of total energies with and without a core hole, corrected on a surface for the hole's periodic images. Each functional takes the same structure, which r²SCAN+rVV10 in our DFT code relaxed, mostly from a learned potential's proposal. Each element's binding energies are tied to one measured line, so the functionals' agreement on their size shows little, and it's their changes between members that test them. The runs have a frozen core, and on our test molecules r²SCAN's 2p shifts of Al, Si, P and S were on average 6 to 7% larger than all-electron PySCF's, by up to 0.6 eV, and some metals' were off by as large a share or more. A small shift whose initial- and final-state parts nearly cancel can be off by a larger one. A member with unlike atoms of an element gives the sort that its note names. Unless the quantity names an element, that atom can be of another element from one member to the next, as the one that binds comes first. Outside metals each face has its own zero, its vacuum level, so a change of binding energy between faces includes that of their potentials, and spectra wouldn't show it as it stands. Members can differ in their site and coverage, and their own records have the known errors."], "members": [{"member": "bare α-Al₂O₃(0001)", "note": "1s of C in EtSH, bonded to 3 H and C; counted from free EtSH's C bonded to 3 H and C; its sort is unchecked against measurements", "r²SCAN": -0.34, "HSE06": -0.34, "PBEsol": -0.39}, {"member": "bare anatase TiO₂(101)", "note": "1s of C in EtSH, bonded to 3 H and C; counted from free EtSH's C bonded to 3 H and C; its sort is unchecked against measurements", "r²SCAN": -0.49, "HSE06": -0.45, "PBEsol": -0.56}, {"member": "bare Cu₂O(111)", "note": "1s of C in EtSH, bonded to 3 H and C; counted from free EtSH's C bonded to 3 H and C; its sort is unchecked against measurements", "r²SCAN": -0.45, "HSE06": -0.35, "PBEsol": -0.53}, {"member": "bare wurtzite ZnO(10-10)", "note": "1s of C in EtSH, bonded to 3 H and C; counted from free EtSH's C bonded to 3 H and C; its sort is unchecked against measurements", "r²SCAN": -0.18, "HSE06": -0.12, "PBEsol": -0.3}, {"member": "bare β-Ga₂O₃(010)", "note": "1s of C in EtSH, bonded to 3 H and C; counted from free EtSH's C bonded to 3 H and C; its sort is unchecked against measurements", "r²SCAN": 0.04, "HSE06": 0.07, "PBEsol": -0.05}, {"member": "bare monoclinic ZrO₂(-111)", "note": "1s of C in EtSH, bonded to 3 H and C; counted from free EtSH's C bonded to 3 H and C; its sort is unchecked against measurements", "r²SCAN": -0.74, "HSE06": -0.73, "PBEsol": -0.8}, {"member": "bare bixbyite In₂O₃(111)", "note": "1s of C in EtSH, bonded to 3 H and C; counted from free EtSH's C bonded to 3 H and C; its sort is unchecked against measurements", "r²SCAN": -0.3, "HSE06": -0.29, "PBEsol": -0.38}, {"member": "bare hexagonal La₂O₃(0001)", "note": "1s of C in EtSH, bonded to 3 H and C; counted from free EtSH's C bonded to 3 H and C; its own record has a doubt; its sort is unchecked against measurements. Its energy was slow to settle, as La₂O₃'s is without a hole too.", "r²SCAN": -0.83, "HSE06": -0.8, "PBEsol": -0.91}, {"member": "bare monoclinic HfO₂(-111)", "note": "1s of C in EtSH, bonded to 3 H and C; counted from free EtSH's C bonded to 3 H and C; its sort is unchecked against measurements", "r²SCAN": -0.68, "PBEsol": -0.74}]}, {"quantity": "shift from the substrate's own line, of a surface atom that the species has changed, in eV", "methods_and_checks": ["Plane-wave PAW DFT in VASP 6.6.1, as the difference of total energies with and without a core hole, corrected on a surface for the hole's periodic images. Each functional takes the same structure, which r²SCAN+rVV10 in our DFT code relaxed, mostly from a learned potential's proposal. Each element's binding energies are tied to one measured line, so the functionals' agreement on their size shows little, and it's their changes between members that test them. The runs have a frozen core, and on our test molecules r²SCAN's 2p shifts of Al, Si, P and S were on average 6 to 7% larger than all-electron PySCF's, by up to 0.6 eV, and some metals' were off by as large a share or more. A small shift whose initial- and final-state parts nearly cancel can be off by a larger one. A member with unlike atoms of an element gives the sort that its note names. Unless the quantity names an element, that atom can be of another element from one member to the next, as the one that binds comes first. Outside metals each face has its own zero, its vacuum level, so a change of binding energy between faces includes that of their potentials, and spectra wouldn't show it as it stands. Members can differ in their site and coverage, and their own records have the known errors."], "members": [{"member": "bare α-Al₂O₃(0001)", "note": "2p3/2 of surface Al bonded to 3 O, and to S of the species; its sort is unchecked against measurements", "r²SCAN": -0.28, "HSE06": -0.21, "PBEsol": -0.16}, {"member": "bare anatase TiO₂(101)", "note": "2p3/2 of surface Ti bonded to 5 O, and to S of the species; its sort is unchecked against measurements", "r²SCAN": -0.12, "HSE06": -0.18, "PBEsol": -0.1}, {"member": "bare Cu₂O(111)", "note": "2p3/2 of surface Cu bonded to O, and to S of the species; its sort is unchecked against measurements", "r²SCAN": 0.82, "HSE06": 0.82, "PBEsol": 0.79}, {"member": "bare wurtzite ZnO(10-10)", "note": "2p3/2 of surface Zn bonded to 3 O, and to S of the species; its sort is unchecked against measurements", "r²SCAN": 0.34, "HSE06": 0.33, "PBEsol": 0.36}, {"member": "bare β-Ga₂O₃(010)", "note": "2p3/2 of surface Ga bonded to 3 O, and to S of the species; its sort is unchecked against measurements", "r²SCAN": -0.17, "HSE06": -0.19, "PBEsol": -0.12}, {"member": "bare monoclinic ZrO₂(-111)", "note": "3d5/2 of surface Zr bonded to 6 O, and to S of the species; its sort is unchecked against measurements", "r²SCAN": 0.09, "HSE06": 0.1, "PBEsol": 0.07}, {"member": "bare bixbyite In₂O₃(111)", "note": "3d5/2 of surface In bonded to 5 O, and to S of the species; its sort is unchecked against measurements", "r²SCAN": 0.23, "HSE06": 0.24}, {"member": "bare monoclinic HfO₂(-111)", "note": "4f7/2 of surface Hf bonded to 6 O, and to S of the species; its sort is unchecked against measurements", "r²SCAN": 0.15, "HSE06": 0.18, "PBEsol": 0.14}]}]}